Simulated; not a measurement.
{"formula": "K9Eu3Si12O32F2", "space_group": "P-1", "property": "Bader charges", "method": {"name": "r²SCAN, with Bader's analysis of the density", "program": "our DFT code", "known_error": "In our tests on over 100 crystals, our DFT code's and VASP's mean charges of an element differed by 0.01 e in the median, and by about 0.3 e at most, in perchlorates, where our DFT code's match a calculation with all the electrons."}, "notes": ["Sites are numbered by element in the order of the structure's list, and are given only where an element's atoms differ by 0.05 e or more.", "A Bader charge is not an oxidation state: in a salt it's usually smaller, and in an alloy it also counts how the atoms share the space.", "Our own script averages the atoms' charges, and gives any maximum of the density on a bond between two like atoms of a non-metal or metalloid to those atoms.", "The remaining notes are on the crystal's structure and ground state.", "r²SCAN puts Eu's filled 4f levels too high, which narrows the gap of a compound of divalent Eu or closes it, and its volume can be 5% too small. It also binds trivalent Eu too weakly, by about 0.6 eV for each Eu atom beyond its usual error, in our test against measurement.", "Beside the open 4f shell of trivalent Ce, Eu or Yb, the gap in r²SCAN usually opens at the 4f levels, and was 4 to 8 times too narrow in our tests on five oxides.", "r²SCAN can choose the wrong magnetic order, or give one to a crystal that really has none."], "caution": "The crystal's structure or ground state is in some doubt; see the notes after the results.", "structure": {"cell": {"a": 6.902, "b": 11.407, "c": 11.489, "alpha": 87.64, "beta": 89.81, "gamma": 80.11}, "sites": [["K", "1a", 0, 0, 0], ["K", "2i", 0.2285, 0.3855, 0.9817], ["K", "2i", 0.3265, 0.1939, 0.2217], ["K", "2i", 0.3314, 0.1515, 0.7864], ["K", "2i", 0.485, 0.6702, 0.4883], ["Eu", "1f", 0.5, 0, 0.5], ["Eu", "2i", 0.0144, 0.5138, 0.6648], ["Si", "2i", 0.0507, 0.2316, 0.5113], ["Si", "2i", 0.1559, 0.9112, 0.3026], ["Si", "2i", 0.1644, 0.8623, 0.6907], ["Si", "2i", 0.1905, 0.6962, 0.1608], ["Si", "2i", 0.2197, 0.6653, 0.8832], ["Si", "2i", 0.4825, 0.4852, 0.2589], ["O", "2i", 0.0007, 0.6502, 0.2104], ["O", "2i", 0.011, 0.7912, 0.6255], ["O", "2i", 0.0255, 0.3742, 0.5174], ["O", "2i", 0.0455, 0.9933, 0.7254], ["O", "2i", 0.0459, 0.6014, 0.8434], ["O", "2i", 0.1172, 0.8173, 0.4069], ["O", "2i", 0.1895, 0.8375, 0.1822], ["O", "2i", 0.2144, 0.6848, 0.0214], ["O", "2i", 0.2189, 0.7958, 0.8186], ["O", "2i", 0.266, 0.1624, 0.5429], ["O", "2i", 0.311, 0.422, 0.3124], ["O", "2i", 0.3413, 0.5144, 0.6512], ["O", "2i", 0.3414, 0.9705, 0.3286], ["O", "2i", 0.3579, 0.8712, 0.6195], ["O", "2i", 0.3987, 0.6259, 0.2182], ["O", "2i", 0.437, 0.5827, 0.8618], ["F", "2i", 0.2448, 0.1586, 0.0044]], "relaxed_in": "r²SCAN", "starting_structure": "a measured one from the Crystallography Open Database"}, "values": {"mean_charges_e": {"K": 0.88, "Eu": 2.2, "Si": 3.33, "O": -1.65, "F": -0.88}, "charges_of_unlike_sites_e": {"O1": -1.6, "O2": -1.7, "O3": -1.58, "O4": -1.7, "O5": -1.6, "O6": -1.71, "O7": -1.7, "O8": -1.71, "O9": -1.7, "O10": -1.6, "O11": -1.58, "O12": -1.59, "O13": -1.6, "O14": -1.6, "O15": -1.7, "O16": -1.7}, "mean_basin_volumes_Å3": {"K": 20.6, "Eu": 15.4, "Si": 2.8, "O": 17.5, "F": 20.5}}, "ground_state": {"method": "r²SCAN", "program": "our DFT code", "energy_above_hull_meV_per_atom": 0, "magnetic_order": "ferrimagnetic", "kind_of_order_is_decided_in_this_method": false}, "notes_on_the_results": {"notes": ["The basins leave out 3% of the cell, where the density is under 0.001 electrons per bohr³.", "The remaining notes are on the crystal's structure and ground state.", "Its Eu has a moment of about 6 μB, which marks it as trivalent, or nearly so. The real trivalent ion has no moment in its ground state, since its orbital moment, which is left out here, cancels its spin. r²SCAN also puts its one empty majority-spin 4f level at or just above the Fermi level, which closes any real gap or makes it far too narrow.", "The magnetic order is undecided, since the lowest states are too close to rank with confidence."]}, "run_times": {"this_property": ["Our DFT code, r²SCAN single point with Bader charges (58 atoms, 48 k-points, spin-polarised): 17 min on 16 vCPUs (AMD EPYC)."]}}